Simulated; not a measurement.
{"formula": "Na2WO4", "space_group": "Fd-3m", "property": "the electronic and static permittivities, Born charges and optical vibrations at Γ", "method": {"name": "the dielectric response, starting from the crystal as relaxed in r²SCAN+rVV10", "program": "our DFT code", "run_in": "r²SCAN+rVV10", "as_run": ["Our DFT code calculated the response to a field by perturbation theory in r²SCAN, and the vibrations at Γ from displacements in r²SCAN+rVV10, for the relaxed crystal."], "by_quantity": ["birefringence: r²SCAN, of the electrons alone, at long wavelengths; in size", "electronic permittivity: r²SCAN", "refractive index: r²SCAN, of the electrons alone, at long wavelengths"], "in_general": "Perturbation theory gives the electronic permittivity and, except in most magnets, the Born charges. Where it can't take the ground state's functional, another stands in. Harmonic vibrations give the ions' part. Against measurements, r²SCAN's electronic permittivity was typically 5% off (HSE06's 2%), at worst 31% high or 66% low, and the top frequency 3%. Across 120 crystals, r²SCAN's static permittivity was typically 4% off below 20, and 21% above. Our DFT code gives the electrons' response and force constants. A repeat uses VASP. Our own scripts take slopes where runs give only forces or Berry phases, impose symmetry and sum rules, find the modes, and apply Gonze and Lee's formulas."}, "notes": ["Our DFT code calculated the response to a field by perturbation theory in r²SCAN, and the vibrations at Γ from displacements in r²SCAN+rVV10, for the relaxed crystal."], "values": {"electronic_permittivity": "2.76 (in r²SCAN)", "static_permittivity": 5.4, "refractive_index": "1.66 (in r²SCAN)", "birefringence": "0 (in r²SCAN)", "lowest_optical_vibration_at_Γ_in_cm⁻¹": 99, "highest_vibration_at_Γ_without_the_longitudinal_shift_in_cm⁻¹": 946, "highest_vibration_at_Γ_with_the_longitudinal_shift_in_cm⁻¹": 946}, "structure": {"origin_choice": 2, "cell": {"a": 9.035}, "sites": [["Na", "16c", 0, 0, 0], ["W", "8b", 0.375, 0.375, 0.375], ["O", "32e", 0.261, 0.261, 0.261]], "relaxed_in": "r²SCAN+rVV10", "starting_structure": "a measured one from the Crystallography Open Database"}, "notes_on_the_results": {"notes": ["Electronic permittivity ε∞, with the ions held: 2.76. Well below the gap and above the vibrations, the mean gives a refractive index of 1.660.", "Born charges in e, as means over directions: Na +1.22 (principal values +0.78, +1.44 and +1.44), W +3.34, O −1.45 (principal values −2.53, −0.91 and −0.91).", "Static permittivity, with the ions free and the cell held: 5.44. Of the 2.68 that the ions add to the mean, 1.04 comes from the vibration at 239 cm⁻¹ (kinetic energy 95% Na), 0.72 from that at 304 cm⁻¹ (81% O and 11% Na) and 0.46 from that at 837 cm⁻¹ (88% O and 12% W). The lowest vibration that adds 0.1 or more is at 175 cm⁻¹ (78% Na and 16% W), and adds 0.46. The polar vibrations' mean frequency, weighted by what each adds and taken over inverse squares, is 254 cm⁻¹.", "Optical vibrations at Γ, without the longitudinal shift, in cm⁻¹: 99 (×3), 133 (×3), 175* (×3), 181 (×3), 215 (×2), 239* (×3), 256 (×3), 291, 304* (×3), 318 (×2), 382 (×3), 390 (×2), 822 (×3), 837* (×3), 941, 946. Those marked * are infrared-active. The lowest one's kinetic energy is 82% W and 18% O, and the highest one's 100% O. With the field that a long polar wave brings, the polar vibrations reach 909 cm⁻¹ at most, so the highest frequency is still the 946 of one that isn't polar."]}, "run_times": {"this_calculation": ["Our DFT code, r²SCAN+rVV10 finite-difference Γ-point phonons with their ground state (14 atoms, 4×4×4 k-mesh): 2.5 min on 16 vCPUs (AMD EPYC).", "Our DFT code, r²SCAN DFPT permittivity and Born charges with their ground state (14 atoms, 4×4×4 k-mesh): 26 s on 4 vCPUs (AMD EPYC).", "Together these used 42 vCPU-minutes."]}}